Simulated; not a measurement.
{"formula": "LiLaNiP2", "space_group": "P4/nmm", "property": "band gap", "method": {"name": "HSE06, without phonons or spin–orbit coupling", "program": "dft", "known_error": "In our tests HSE06 closed several narrow gaps, of up to 0.3 eV, and an optical one of 0.75 eV. A zero can also be false where the real crystal has a lower symmetry."}, "values": {"band_gap_eV": 0.0}, "structure": {"origin_choice": 2, "cell": {"a": 4.176, "c": 9.711}, "sites": [["Li", "2a", 0.75, 0.25, 0], ["La", "2c", 0.25, 0.25, 0.2677], ["Ni", "2c", 0.25, 0.25, 0.5966], ["P", "2b", 0.75, 0.25, 0.5], ["P", "2c", 0.25, 0.25, 0.8441]], "relaxed_in": "r²SCAN", "starting_structure": "a guess, made by putting other elements into another crystal's structure, and relaxing or resizing it with learned potentials"}, "ground_state": {"method": "r²SCAN", "program": "dft", "energy_above_hull_meV_per_atom": 22, "band_gap_eV": 0.0, "magnetic_order": "none"}, "notes_on_the_results": {"notes": ["The valence and conduction bands overlap, by at least 0.55 eV."]}, "run_times": {"this_property": ["HSE06 single point with band energies (10 atoms, 147 k-points, bands at 10 k-points): 66 s on 16 vCPUs (Intel Xeon)."]}}